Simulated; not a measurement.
{"property": "adsorption energy", "adsorbate": "HNEt2", "adsorbate_name": "diethylamine", "adsorbate_formula": "C4H11N", "surface": "bare monoclinic HfO₂(-111)", "series": ["Adsorption of the secondary amines on bare monoclinic HfO₂(-111), changing the alkyl groups", "Adsorption of HNEt2 on bare oxides, changing the oxide", "Adsorption of HNEt2 on monoclinic HfO₂(-111), changing how the surface is ended"], "definition": "The energy of the slab with one adsorbate, less those of the relaxed clean slab and the free adsorbate, so that a negative one means binding. It has no zero-point, thermal or spin–orbit term.", "method": "Plane-wave PAW DFT, with a dipole correction and Gaussian smearing of 0.01 eV, extrapolated to none. r²SCAN+rVV10 relaxed the slabs at a cutoff of 570 eV with the Γ point. rev-vdW-DF2, RPBE-D3, HSE06-D3 and ωB97M-V are self-consistent single points on those structures, at 510 eV (570 for ωB97M-V). D3 is the dftd3 library's, with zero damping for RPBE and Becke–Johnson damping for HSE06. The free adsorbate is in a box, at Γ, relaxed from a conformer that the learned potential OrbMol chose. The DFT code's cutoffs are the middle of a smooth edge, and its single points have its search for lower electronic states. The slab's runs have no spin, and that with the adsorbate was tested for a magnetic state.", "slab": "The slab was cut from the bulk crystal, with 3 trilayers, of which the lowest is held. Its back is bare and relaxed. Its cell has 72 O and 36 Hf, and one adsorbate on one side, which is 0.76 per nm².", "search": "The learned potential PET-MAD with D3 and another learned potential proposed poses from 240 starts and 48 further moves. DFT took a few steps in 10 trials, and went on to relax 4. The search was for the whole molecule, and didn't look for its reactions, whose products may lie much lower. Starts were put in contact, so a barrier may lie between the gas and a structure here.", "known_errors": "Against 25 measured energies of small molecules on bare MgO, TiO₂ and ZnO, r²SCAN+rVV10 passed our check. It missed them by 0.12 eV on average (20% of their mean), always binding too strongly, and changes between like cases by 0.08 eV (23%). The other methods' errors in the energies were 9% in rev-vdW-DF2, 17% in RPBE-D3, 24% in HSE06-D3 and 19% in ωB97M-V. In 76 adsorptions of molecules on silicon and, less often, its oxide and nitride, mostly weak ones, the mean differences from our values corrected to CCSD(T) were 8% (0.05 eV) for r²SCAN+rVV10, 10% for rev-vdW-DF2, 12% for ωB97M-V, 15% for RPBE-D3 and 17% for HSE06-D3. In 70 random cases, two searches that were at least as thorough as this one differed by over 0.05 eV in five (by up to 1.2 eV, or about 50%), and in a sixth only one of them found a minimum with the molecule whole. So a lower structure is missed in a few per cent or more. In 25 cases, 1.3 to 2 times the area moved the energy by 0.02 eV on average (1%), and 0.19 at most. In 27 cases on nine crystalline faces, a slab half as thick again moved it by 0.01 eV on average (1%) and 0.08 at most, but on rutile TiO₂(110) the thickness moved it by up to 0.3 eV (12%).", "adsorption_energy_eV": {"r²SCAN+rVV10": -1.67, "rev-vdW-DF2": -1.46, "RPBE-D3": -1.45, "HSE06-D3": -1.69, "ωB97M-V": -1.75}, "agreement": "The 5 functionals agree on the sign. They span 0.30 eV, or 18% of r²SCAN+rVV10's value.", "log10_of_the_desorption_rate_per_s": {"about": "Only an estimate, which takes the binding energy for the barrier. Its prefactor of 1e16 per second is assumed, and could be off by two or three powers of ten. Each 0.1 eV of error in the energy is about another, and r²SCAN+rVV10 mostly binds too strongly, so the true rate is probably higher, and may lie outside the range. A reaction may come first.", "150 °C": {"r²SCAN+rVV10": -4, "range_over_the_functionals": [-5, -1]}, "300 °C": {"r²SCAN+rVV10": 1, "range_over_the_functionals": [1, 3]}}, "in_r²SCAN+rVV10": {"geometry": {"about": "A bond here is a distance within 0.4 Å of the sum of two covalent radii, or 0.3 Å with H.", "binding": "Its N is bonded to 1 Hf of the surface.", "bonds_to_the_surface": {"adsorbate N (which had bonds to 2 C and 1 H) to surface Hf (which had bonds to 6 O)": {"ang": [2.36], "bond_index_ICOBI": [0.37]}}, "height_of_its_lowest_N_over_the_outermost_O_ang": 1.26, "its_most_changed_bonds_free_and_adsorbed_ang": {"C–N": [[1.455, 1.489], [1.455, 1.484]], "C–H": [[1.105, 1.091], [1.105, 1.095], [1.09, 1.093], [1.09, 1.093]]}, "angles_free_and_adsorbed_deg": {"at its bonded N": [[109.0, 109.0, 113.2], [108.2, 108.6, 111.0]]}, "largest_move_in_the_slab_but_for_H_ang": {"O": 0.14}, "shortest_distance_to_its_periodic_images_ang": 6.86}, "parts_of_the_energy_eV": {"straining_the_slab": 0.23, "straining_the_adsorbate": 0.17, "joining_the_two_in_those_shapes": -2.07}, "rVV10's_term_within_the_whole_eV": -0.46, "bader_charges_e": {"net_on_the_adsorbate's_atoms": 0.08, "at_its_closest_bonds_before_and_after": {"adsorbate N (which had bonds to 2 C and 1 H)": [-1.04, -1.11], "surface Hf (which had bonds to 6 O)": [2.69, 2.71]}}, "dipole_of_the_free_adsorbate_debye": 0.85, "shift_of_the_vacuum_level_on_adsorption_eV": -0.83, "structure": {"about": "In Å, from the slab's nearest atom, with z along the outward normal.", "cell_ang": [[11.87, 0.0, 0.0], [-4.945, 11.033, 0.0], [0.0, 0.0, 30.0]], "adsorbate": ["C 2.74 -0.09 2.98", "C 1.31 -0.57 3.08", "N 0.38 0.30 2.31", "C -0.96 0.34 2.96", "C -1.03 1.35 4.09", "H 3.09 -0.03 1.95", "H 2.86 0.92 3.39", "H 3.41 -0.77 3.52", "H 1.21 -1.59 2.70", "H 1.01 -0.58 4.13", "H 0.75 1.25 2.29", "H -1.19 -0.67 3.30", "H -1.73 0.57 2.21", "H -2.01 1.33 4.56", "H -0.28 1.15 4.86", "H -0.86 2.36 3.71"], "nearest_atoms_of_the_slab": ["Hf 0.00 0.00 0.00", "O -0.62 2.16 0.51", "O 2.00 0.58 -0.23", "O 2.08 3.01 1.05", "O 1.25 -1.75 0.12", "Hf 3.14 -1.21 -0.42", "O -1.20 -1.60 0.61", "O 5.02 -1.62 0.49", "O -4.13 -0.62 1.05", "O -2.01 0.47 -0.84", "O 1.47 -4.29 1.05", "O 5.06 2.14 0.61", "Hf 3.21 2.24 -0.40", "Hf -2.47 2.49 -0.41", "O 4.38 0.35 -1.11", "Hf -0.05 -3.43 0.13", "Hf 0.60 3.95 0.12", "Hf -3.04 -1.44 -0.39", "O -4.37 1.94 0.14", "Hf 6.23 0.25 0.14"]}}, "orbital_levels_from_the_vacuum_eV": {"about": "A thin slab's edges differ from a thick crystal's, and may be those of either face. An empty level within 1.2 eV of the vacuum is left out.", "r²SCAN+rVV10": {"clean_slab_over_the_whole_zone": {"highest_filled": -6.84, "lowest_empty": -2.36}, "free_adsorbate": {"highest_filled": -5.28}, "clean_slab_on_the_mesh": {"highest_filled": -6.86, "lowest_empty": -2.3}, "with_the_adsorbate_on_the_mesh": {"highest_filled": -6.03, "lowest_empty": -1.49, "shares_of_those_on_the_adsorbate": [0.0, 0.01]}}, "HSE06": {"clean_slab_over_the_whole_zone": {"highest_filled": -7.52, "lowest_empty": -1.91}, "free_adsorbate": {"highest_filled": -6.04}, "with_the_adsorbate_on_the_mesh": {"highest_filled": -6.72, "shares_of_those_on_the_adsorbate": [0.0]}}}, "runs_below": "They are those on the slab with its adsorbate, and any that ran out of memory. The references' had like inputs, and are left out with their warnings. The first steps were stopped after six on purpose, which the DFT code can call a failure.", "run_times": ["relaxations with a learned potential, and not DFT (124 atoms): 37 s on one shared H100.", "search for poses with the learned potential PET-MAD-S 1.6.0 and D3 (124 atoms): 1,249 s on 16 vCPUs (AMD EPYC).", "r²SCAN+rVV10 first steps from several poses in the DFT code, 3 runs (124 atoms): 257 to 576 s each on 8 vCPUs (AMD EPYC).", "r²SCAN+rVV10 relaxation, 4 runs (124 atoms): 104 to 698 s each on 8 vCPUs (AMD EPYC, Intel Xeon).", "run in the DFT code that needed more memory, 3 runs: 214 to 1,022 s each on 8 vCPUs (AMD EPYC, Intel Xeon).", "r²SCAN+rVV10 single point, 2 runs (124 atoms): 230 to 259 s each on 16 vCPUs (AMD EPYC).", "rev-vdW-DF2 and RPBE single points (124 atoms): 111 s on 8 vCPUs (Intel Xeon).", "HSE06 single point (124 atoms): 2,312 s on 8 vCPUs (Intel Xeon).", "ωB97M-V single point (124 atoms): 2,109 s on 16 vCPUs (Intel Xeon)."]}